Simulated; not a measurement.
{"formula": "Mn3CoAl4", "space_group": "P4/mmm", "property": "relaxed structure and formation energy", "method": {"name": "r²SCAN", "program": "dft", "known_error": "On magnetic metals in our tests, it missed measured formation enthalpies by 0.08 eV per atom and volumes by 2% on average. Its competing phases and elements may have used one too. Put on one zero, their energies agreed within 0.13 meV per atom in nine of ten, but about one magnetic run in fifty ended in another state."}, "notes": ["A learned potential took the relaxation's first steps, and DFT finished it. No distortion of lower symmetry was looked for, except any that an order of spins or orbitals brings, so the crystal may be unstable against one.", "The hull is built from a list of measured and predicted phases of these elements, in the same method. Most of those were relaxed by a learned potential and then loosely by DFT, which in a few left the potential's cell as it was.", "In our tests the cohesive energies of 22 transition metals missed by 0.4 eV per atom on average, and a compound carries its elements' errors in proportion.", "The states at the Fermi level are averaged over about 0.1 eV.", "A label such as Mn1 counts that element's sites, in the structure's order.", "The formation energy is relative to antiferromagnetic δ-Mn (lower in r²SCAN than its usual form), ferromagnetic fcc Co (lower in r²SCAN than its usual form) and fcc Al.", "Our list of phases has no other structure of this formula, so none was compared.", "r²SCAN puts the magnetic metals Cr, Fe and Co too low in energy beside many of their compounds, so one that has been made can seem unstable, most of all where that element is among its competing phases. In our tests, the formation energies of CoSb, Co₂P, Zr₂Co, HfCo₂, FeGe, FeSi and Cr₃Si lay about 0.1 to 0.2 eV per atom above measured ones, but those of Pt's alloys with Cr or Fe (CrPt₃, FePt, FePt₃ and Fe₃Pt) lay about as far below.", "r²SCAN can give a metal moments that are too large, or that the real one lacks, and can choose the wrong order.", "r²SCAN's large moments on Mn made several metals' volumes over 5% too large in our tests."], "values": {"formation_energy_eV_per_atom": -0.368, "energy_above_hull_meV_per_atom": 10, "cohesive_energy_eV_per_atom": 3.97, "band_gap_eV": 0.0, "states_at_fermi_level_per_eV_per_atom": 0.36, "unenhanced_sommerfeld_coefficient_mJ_per_K2_per_mol_of_atoms": 0.86, "density_g_per_cm3": 5.21, "volume_Å3_per_atom": 13.22, "magnetic_order": "ferrimagnetic", "kind_of_order_is_decided_in_this_method": true, "net_moment_μB_per_formula_unit": 2.3, "dimensions_of_bonding": 3, "is_polar": false, "nearest_neighbours_Å": {"Co–Al": 2.44, "Mn–Al": 2.64}, "neighbours": {"Mn1": "8 Al at 2.67 Å and 4 Mn at 2.81 Å [cuboctahedron]", "Mn2": "8 Al (4 at 2.64 and 4 at 2.65 Å) and 4 Mn at 2.81 Å", "Co": "8 Al at 2.44 Å and 4 Co at 2.81 Å", "Al1": "8 Mn (4 at 2.65 and 4 at 2.67 Å) and 4 Al at 2.81 Å [cuboctahedron]", "Al2": "4 Co at 2.44 Å, 4 Mn at 2.64 Å and 5 Al at 2.81 Å"}, "shortest_distances_of_other_pairs_Å": {"Mn–Co": 3.14}, "lowest_mixture_of_other_formulas": [{"formula": "MnAl", "space_group": "P4/mmm", "share_of_atoms": 0.75, "formation_energy_eV_per_atom": -0.324, "structure_is_from": "the Materials Project"}, {"formula": "CoAl", "space_group": "Pm-3m", "share_of_atoms": 0.25, "formation_energy_eV_per_atom": -0.537, "structure_is_from": "the Materials Project"}], "energy_above_that_mixture_meV_per_atom": 10}, "structure": {"cell": {"a": 2.814, "c": 13.357}, "sites": [["Mn", "1a", 0, 0, 0], ["Mn", "2g", 0, 0, 0.2646], ["Co", "1b", 0, 0, 0.5], ["Al", "2h", 0.5, 0.5, 0.1334], ["Al", "2h", 0.5, 0.5, 0.3947]], "relaxed_in": "r²SCAN", "before_relaxation": {"source": "a calculated one from the Alexandria database", "space_group": "P4/mmm", "cell": {"a": 2.784, "c": 13.238}, "sites": [["Mn", "1a", 0, 0, 0], ["Mn", "2g", 0, 0, 0.2606], ["Co", "1b", 0, 0, 0.5], ["Al", "2h", 0.5, 0.5, 0.1304], ["Al", "2h", 0.5, 0.5, 0.3888]]}}, "notes_on_the_results": {"notes": ["The relaxed crystal is itself among the listed phases, one from Alexandria."]}, "run_times": {"relaxation_and_ground_state": ["The learned potential PET-OMat, first guess at the structure, which DFT may not use (8 atoms): 12 s on 4 vCPUs (AMD EPYC).", "r²SCAN single point, 14 runs: from 9 s (8 atoms, 324 k-points, light settings) to 27 s (16 atoms, 200 k-points, spin-polarised, light settings) on 4 vCPUs (AMD EPYC), summing to 3.9 min.", "r²SCAN single point, 4 runs (16 atoms, 200 k-points, spin-polarised, light settings): 7 to 10 s each on 16 vCPUs (AMD EPYC), summing to 36 s.", "r²SCAN relaxation, 4 runs (spin-polarised): from 11 s (8 atoms, 392 k-points, 6 steps) to 23 s (16 atoms, 200 k-points, 8 steps) on 16 vCPUs (AMD EPYC), summing to 68 s.", "r²SCAN single point (16 atoms, 196 k-points, spin-polarised, light settings): 46 s on 4 vCPUs (AMD EPYC).", "r²SCAN single point with band energies (8 atoms, 900 k-points, bands at 213 k-points, spin-polarised): 13 s on 16 vCPUs (AMD EPYC).", "Together these used 51 vCPU-minutes."]}}